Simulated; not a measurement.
{"formula": "CaMo6Se4S4", "space_group": "P1", "property": "band gap", "method": {"name": "HSE06, without phonons or spin–orbit coupling", "program": "dft", "known_error": "In our tests HSE06 closed several narrow gaps, of up to 0.3 eV, and an optical one of 0.75 eV. A zero can also be false where the real crystal has a lower symmetry."}, "notes": ["The calculation keeps the crystal's symmetry, so it could miss a gap that needs orbitals or charges to order, or atoms to pair."], "values": {"band_gap_eV": 0.0}, "structure": {"cell": {"a": 6.731, "b": 6.695, "c": 6.679, "alpha": 90.26, "beta": 89.74, "gamma": 91.67}, "sites": [["Ca", "1a", 0, 0, 0], ["Mo", "1a", 0.2127, 0.4179, 0.5752], ["Mo", "1a", 0.4005, 0.5562, 0.2602], ["Mo", "1a", 0.4217, 0.7706, 0.5978], ["Mo", "1a", 0.5308, 0.2359, 0.4354], ["Mo", "1a", 0.5535, 0.4489, 0.7747], ["Mo", "1a", 0.7495, 0.5875, 0.4619], ["Se", "1a", 0.2246, 0.6245, 0.8996], ["Se", "1a", 0.6151, 0.8828, 0.2665], ["Se", "1a", 0.7313, 0.3835, 0.1365], ["Se", "1a", 0.8514, 0.2546, 0.6384], ["S", "1a", 0.113, 0.7282, 0.4046], ["S", "1a", 0.2199, 0.2338, 0.2663], ["S", "1a", 0.3523, 0.1305, 0.7479], ["S", "1a", 0.732, 0.7733, 0.7676]], "relaxed_in": "r²SCAN", "starting_structure": "a guess, made by putting other elements into another crystal's structure, and relaxing or resizing it with learned potentials"}, "ground_state": {"method": "r²SCAN", "program": "dft", "energy_above_hull_meV_per_atom": 0, "band_gap_eV": 0.0, "magnetic_order": "none"}, "notes_on_the_results": {"notes": ["The bands touch, cross or nearly do, so any gap is under 0.05 eV.", "The band edges aren't followed once the gap has closed, so how far the bands overlap or have crossed is unknown."]}, "run_times": {"this_property": ["HSE06 single point with band energies, 5 runs (15 atoms, 48 k-points): from 62 s to 74 s (both of those: bands at 15 k-points) on 16 vCPUs (AMD EPYC), summing to 5.7 min.", "HSE06 single point (15 atoms, 48 k-points): 43 s on 16 vCPUs (AMD EPYC).", "Together these used 1.7 vCPU-hours."]}}